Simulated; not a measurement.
{"formula": "Sc6CN2", "space_group": "C2/m", "property": "vacancy", "of": {"defect": "N vacancy", "charge": 0}, "method": {"name": "r²SCAN supercell, relaxed in a fixed cell", "program": "dft", "known_error": "In 25 pure metals the vacancy's energy was 0.3 eV from the measured one on average and up to 1.1 eV off; no alloy or metallic compound was checked, and of magnetic compounds only two oxides, whose O vacancies were 0.3 and 0.9 eV too high."}, "notes": ["It is in a supercell of 54 atoms that repeats every 9.8 Å.", "In the compound the chemical potential of N is at most its element's, and wherever it is lower, the vacancy costs less by as much."], "caution": "Some of these results are doubtful; see the notes after them.", "values": {"formation_energy_with_its_atom_put_in_its_element_eV": 4.95, "the_same_with_no_atom_moved_eV": 5.16, "element_as": "N₂ molecules", "change_of_net_moment_muB": null}, "structure": {"cell": {"a": 14.286, "b": 3.256, "c": 6.57, "beta": 104.06}, "sites": [["Sc", "4i", 0.1626, 0, 0.0983], ["Sc", "4i", 0.1722, 0, 0.5711], ["Sc", "4i", 0.4947, 0, 0.7598], ["C", "2a", 0, 0, 0], ["N", "4i", 0.3315, 0, 0.6635]], "relaxed_in": "r²SCAN", "starting_structure": "a calculated one from the Alexandria database"}, "ground_state": {"method": "r²SCAN", "program": "dft", "energy_above_hull_meV_per_atom": 22, "magnetic_order": "none"}, "notes_on_the_results": {"notes": ["Relaxing moves the nearest atoms: 6 Sc by 0.09 Å outwards on average.", "A learned potential (PET-OMat) gave DFT its first guess, and found no other low minimum by pushing the atoms around this vacancy.", "It came out with a moment of 0.8 μB, which isn't settled, since r²SCAN gives false moments to some non-magnetic metals."]}, "run_times": {"this_property": ["The learned potential PET-OMat, relaxations of a supercell with a vacancy (53 atoms, 1 defect position): 22 s on 16 vCPUs (Intel Xeon).", "r²SCAN relaxation in a fixed cell, 2 runs (53 atoms, 18 k-points): 5 s (4 steps) and 8 s (spin-polarised, 3 steps) on one H100 GPU.", "r²SCAN relaxation in a fixed cell (54 atoms, 18 k-points, 4 steps): 34 s on 16 vCPUs (Intel Xeon).", "r²SCAN single point, 3 runs (53 atoms, 18 k-points, spin-polarised): 6 to 7 s each on one H100 GPU, summing to 20 s.", "r²SCAN single point, 2 runs (9 atoms): 10 s (108 k-points) and 52 s (1,080 k-points) on 4 vCPUs (Intel Xeon).", "r²SCAN single point (53 atoms, 180 k-points, spin-polarised): 9.3 min on 16 vCPUs (AMD EPYC).", "Together these used 2.8 vCPU-hours and 33 s of an H100.", "Its runs, timed or not, include those on the perfect crystal, but not any shared ones behind its element's energy."]}}